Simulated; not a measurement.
{"material": "amorphous SnO₂", "defect": "N in place of O", "method": "These results are calculated by density functional theory, in the hybrid HSE06 unless a key names another functional. The film is modelled by 6 periodic cells, with no surface, which were chosen from 8 for a low energy and a wide gap. First the learned potential PET-MAD-S 1.6 quenched them from the melt at about 60 K/ps, with springs to keep hot anions from pairing. r²SCAN then aged each by keeping whichever of over 100 local disturbances lowered it, and r²SCAN+rVV10 relaxed it to zero stress. Plain r²SCAN then relaxed its atoms once more. Each site is a random O atom of a cell. The film only relaxes about the defect, and isn't melted or annealed with it, so an impurity that was there during growth may be bonded otherwise. Our plane-wave PAW DFT code relaxed each charge at fixed volume and spin, first in r²SCAN (500 eV) from distorted starts and from the neighbouring charges' structures, and then in HSE06 (450 eV) from the best of those, at the k-point (¼, ¼, ¼), with Γ too for the band edges. Spin–orbit coupling and zero-point motion are left out. Charged cells have Kumagai and Oba's correction, and vertical levels that of Gake et al., both in our own code, with the film's dielectric constants from perturbation theory in r²SCAN, at Γ in one to three of its cells.", "known_error": "In our tests, mostly on vacancies, H and main-group guests in oxides and nitrides, a site's thermodynamic level in HSE06 moved by 0.05 eV in VASP at the same structures (root mean square), by 0.2 in a cell four times as large, and by 0.2 with 60% more starts, which moved a mean of six sites by 0.1. Most hardly moved, and a few by 1 eV or more. Those starts moved HSE06's vertical levels by 0.4 eV, and formation energies in both HSE06 and r²SCAN by 0.2, apart from two sites in Si₃N₄. Where we compared them, HSE06's gaps of such cells lay from about 1.5 eV under measured ones (SiO₂ and AlN) to about 1 over (Nb₂O₅), so whether a level near an edge is in a real film's gap isn't settled.", "check_against_measurements": "In HSE06, eleven vertical levels in amorphous oxides were 0.9 eV from measured absorption, photoemission and detrapping energies (root mean square), which misses our bar of 0.6, though an absorption also has the attraction that these leave out. The error in a change was 1.2 eV, against 2.1 for predicting none. HSE06's thermodynamic levels in two silicate glasses failed against redox potentials in melts: under 80% of pairs were in order, and changes were worse than predicting none. A melt compensates each charge and these cells don't, and the errors follow the defect's charge, by about 1 eV for each unit.", "definitions": "A level is the Fermi level at which two relaxed charges are equal in energy, whatever barrier lies between them. A vertical level keeps the atoms of its first charge, and has no attraction between electron and hole. Each method's edges are its own highest filled and lowest empty levels of the same cell with nothing added. They can be tail states, and they and the film's own traps can lie on the miscoordinated atoms that a fast quench leaves. U is the level at which a charge gains an electron less that at which it loses one. It is given only at sites where every carrier is on or beside the defect, so its mean needn't be the difference of the mean levels. A carrier counts as spread if under about half of it lies in a sphere of 15 atoms' volume. So small a cell can't hold a shallow, hydrogen-like state. A state with no unpaired electron is spin-restricted. Each method has its own state of each charge, which is the lowest that it found, except that one with a spread carrier has to be 0.7 eV lower to count, and one with a carrier trapped elsewhere 0.5 eV. Charges that weren't tried can be lower, as the film itself can trap further carriers. A bond is any contact within 0.45 Å of the covalent radii's sum that no third atom bridges at over 80°. Formation energies have the Fermi level at the method's own valence edge, and exchange atoms with N₂ molecules and O₂ molecules. They leave out what the glass itself gained, where undoing the defect shows a gain. An atom's spin or share is that in its Voronoi cell.", "charges_tried": ["+1", "0", "−1"], "site": "1 of 6", "place_angstrom": [6.8, 9.24, 9.36], "bonds_of_the_O_that_was_there_in_r2scan": "Sn at 2.02, Sn at 2.08, Sn at 2.27 Å", "the_host_cells_atoms_by_number_of_bonds_in_r2scan": {"O": {"2": 5, "3": 62, "4": 3}, "Sn": {"5": 4, "6": 29, "7": 2}}, "structure_before_relaxing_made_from_the_r2scan_host": {"lattice_angstrom": [[10.602, -0.053, 0.239], [-0.054, 11.12, -0.264], [0.242, -0.263, 10.924]], "positions_angstrom": {"O1": [1.65, 2.74, 5.68], "O2": [2.66, 5.49, 4.96], "O3": [7.41, 0.37, 5.89], "O4": [7.92, 1.94, 10.71], "O5": [7.89, 7.02, 9.37], "O6": [4.14, 10.23, 9.63], "O7": [2.91, 3.25, 3.35], "O8": [1.44, 6.96, 2.18], "O9": [3.65, 5.37, 1.95], "O10": [7.03, 9.07, 6.51], "O11": [3.47, 8.07, 3.47], "O12": [10.65, 2.33, 10.8], "O13": [3.92, 4.09, 7.29], "O14": [6.04, 5.16, 8.95], "O15": [4.78, 7.56, 8.81], "O16": [5.11, 10.48, 3.61], "O17": [9.92, 7.52, 5.98], "O18": [1.2, 3.6, 8.35], "O19": [5.1, 0.08, 7.73], "O20": [2.6, 2.43, 0.7], "O21": [1.76, 8.04, 5.67], "O22": [4.66, 9.25, 1.39], "O23": [6.0, 4.23, 0.2], "O24": [6.29, 0.24, 0.86], "O25": [1.23, 9.69, 3.37], "O26": [10.28, 8.67, 0.26], "O27": [3.11, 0.75, 3.04], "O28": [4.24, 9.07, 6.22], "O29": [2.21, -0.26, 6.39], "O30": [0.73, 4.78, 10.64], "O31": [10.18, 0.69, 7.74], "O32": [8.98, 3.09, 8.54], "O33": [6.59, 1.6, 3.68], "O34": [6.72, 6.08, 1.84], "O35": [3.02, 1.63, 8.25], "O36": [5.17, 6.5, 6.67], "O37": [0.28, 1.32, 3.95], "O38": [4.67, 1.36, 5.63], "O39": [7.97, 6.03, 4.22], "O40": [9.54, 6.23, 1.57], "O41": [0.48, 0.4, 1.63], "O42": [7.64, 8.59, 0.93], "O43": [5.81, 3.66, 4.88], "O44": [5.17, 2.55, 1.91], "O45": [4.93, 7.05, 0.31], "O46": [6.6, 2.84, 7.31], "O47": [5.47, 1.95, 9.53], "O48": [8.61, 4.67, 10.46], "O49": [2.73, 6.84, 10.25], "O50": [7.82, 0.35, 8.64], "O51": [9.52, 8.58, 3.3], "O52": [3.47, 4.07, 9.98], "O53": [8.45, 3.22, 2.33], "O54": [2.49, 6.27, 7.48], "O55": [9.6, 10.63, 10.35], "O56": [7.67, 5.95, 6.82], "O57": [8.22, 11.07, 2.39], "O58": [10.66, 5.15, 7.08], "O59": [10.64, 6.65, 9.26], "O60": [1.75, 9.07, 8.59], "O61": [0.66, 3.79, 2.19], "O62": [6.53, 8.31, 3.24], "O63": [2.26, 9.52, 0.71], "O64": [1.62, 0.42, 9.66], "O65": [8.85, 3.56, 5.44], "O66": [9.93, 10.46, 5.32], "O67": [9.52, 8.97, 8.14], "O68": [0.2, 5.81, 4.02], "O69": [4.99, 6.31, 4.19], "Sn70": [1.95, 5.13, 3.09], "Sn71": [6.92, 5.88, 10.75], "Sn72": [9.34, 5.52, 5.63], "Sn73": [7.15, 1.9, 1.73], "Sn74": [8.64, 10.34, 6.86], "Sn75": [3.64, 7.3, 5.5], "Sn76": [6.51, 9.97, 2.09], "Sn77": [0.96, 10.14, 10.61], "Sn78": [3.13, 9.88, 2.65], "Sn79": [7.07, 3.28, 9.33], "Sn80": [10.19, 4.69, 9.04], "Sn81": [4.15, 3.81, 0.77], "Sn82": [4.93, 7.07, 2.36], "Sn83": [4.71, 2.22, 7.49], "Sn84": [6.59, 7.56, 7.84], "Sn85": [0.79, 0.98, 5.91], "Sn86": [2.92, 10.64, 7.94], "Sn87": [4.02, 8.39, 10.51], "Sn88": [3.98, 5.65, 8.75], "Sn89": [5.54, 10.44, 5.61], "Sn90": [6.33, 5.49, 5.34], "Sn91": [4.56, 2.13, 3.8], "Sn92": [0.55, 7.86, 4.03], "Sn93": [9.67, 4.19, 1.18], "Sn94": [8.71, 8.8, 10.06], "Sn95": [9.99, 10.62, 3.24], "Sn96": [6.08, -0.03, 9.67], "Sn97": [1.54, 1.96, 2.46], "Sn98": [2.0, 2.49, 9.81], "Sn99": [9.46, 1.25, 9.55], "Sn100": [8.16, 7.27, 2.6], "Sn101": [7.34, 2.36, 5.42], "Sn102": [0.69, 6.99, 0.25], "Sn103": [2.0, 4.42, 6.6], "Sn104": [0.64, 7.77, 7.4], "N105": [6.8, 9.24, 9.36]}}, "gap_in_hse06_ev": 2.41, "gap_in_r2scan_ev": 1.31, "levels": [{"charges": "+1/0", "above_valence_edge_in_hse06_ev": 2.31, "below_conduction_edge_in_hse06_ev": 0.11, "above_valence_edge_in_r2scan_ev": 1.24}, {"charges": "0/−1", "above_valence_edge_in_hse06_ev": 2.32, "below_conduction_edge_in_hse06_ev": 0.09, "above_valence_edge_in_r2scan_ev": 1.52}], "vertical_levels": [{"from_charge": "0", "to_charge": "+1", "above_valence_edge_in_hse06_ev": -0.24, "below_conduction_edge_in_hse06_ev": 2.66, "notes_on_hse06": ["Here it lies within the valence band."]}, {"from_charge": "−1", "to_charge": "0", "above_valence_edge_in_hse06_ev": 1.1, "below_conduction_edge_in_hse06_ev": 1.32}], "u_by_charge_in_hse06_ev": {"0": 0.01}, "states_in_hse06": [{"charge": "+1", "unpaired_electrons": 0, "carriers": "on or beside the defect", "lowest_of_the_charges_tried_at_fermi_levels": "below 2.31 eV", "formation_energy_in_hse06_ev": 2.29, "formation_energy_in_r2scan_ev": 3.31, "correction_included_in_hse06_ev": 0.12, "bonds_of_the_added_N": "O at 1.47, Sn at 2.00, Sn at 2.11 Å", "new_bonds_between_anions": ["O50–N105 at 1.47 Å"], "unpaired_electrons_tried_in_either_method": [0, 2], "starts": {"HSE06": 1, "r²SCAN": 11}, "largest_force_ev_per_angstrom": 0.011, "relaxed_positions_of_atoms_that_moved_over_0.15_angstrom": {"O4": [7.77, 1.72, 10.62], "O5": [7.68, 7.28, 9.4], "O24": [6.06, 0.31, 1.12], "O44": [5.2, 2.69, 1.98], "O46": [6.58, 2.71, 7.4], "O47": [5.35, 2.02, 9.6], "O50": [7.91, -0.07, 8.64], "Sn74": [8.72, 10.16, 6.75], "Sn84": [6.56, 7.47, 7.72], "Sn96": [5.82, 0.14, 10.01], "N105": [7.22, 10.01, 9.17]}}, {"charge": "0", "unpaired_electrons": 1, "carriers": "on or beside the defect", "lowest_of_the_charges_tried_at_fermi_levels": "above 2.31 eV and below 2.32 eV", "formation_energy_in_hse06_ev": 4.6, "formation_energy_in_r2scan_ev": 4.56, "bonds_of_the_added_N": "Sn at 2.06, Sn at 2.12, Sn at 2.22 Å", "atoms_with_most_spin": [{"atom": "N105", "spin": 0.86}], "unpaired_electrons_tried_in_either_method": [1], "starts": {"HSE06": 1, "r²SCAN": 11}, "largest_force_ev_per_angstrom": 0.01, "relaxed_positions_of_atoms_that_moved_over_0.15_angstrom": {"N105": [6.89, 9.29, 9.21]}}, {"charge": "−1", "unpaired_electrons": 0, "lowest_of_the_charges_tried_at_fermi_levels": "above 2.32 eV", "formation_energy_in_hse06_ev": 6.92, "formation_energy_in_r2scan_ev": 6.07, "correction_included_in_hse06_ev": 0.11, "bonds_of_the_added_N": "Sn at 2.00, Sn at 2.06, Sn at 2.14 Å", "unpaired_electrons_tried_in_either_method": [0], "starts": {"HSE06": 1, "r²SCAN": 8}, "largest_force_ev_per_angstrom": 0.013}]}